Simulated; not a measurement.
{"formula": "Mn3Si3O10", "space_group": "C2/c", "property": "relaxed structure and formation energy", "method": {"name": "r²SCAN+U (U = 1.7 eV on Mn)", "program": "dft", "known_error": "On oxides and halides with a U in our tests, it missed measured formation enthalpies by 0.03 eV per atom and volumes by 1% on average. Its competing phases and elements may have used any of our builds. Put on one zero, their energies agreed within 0.13 meV per atom in nine of ten, but about one magnetic run in fifty ended in another state."}, "notes": ["A learned potential took the relaxation's first steps, and DFT finished it. No distortion of lower symmetry was looked for, except any that an order of spins or orbitals brings, so the crystal may be unstable against one.", "The hull is built from a list of measured and predicted phases of these elements, in the same method. Most of those were relaxed by a learned potential and then loosely by DFT, which in a few left the potential's cell as it was.", "The energies of the metals with a U, and of O₂, F₂ and Cl₂, each have a shift that is fitted to measured formation enthalpies.", "A label such as Mn1 counts that element's sites, in the structure's order.", "The formation energy is relative to Mn's fitted energy, diamond Si and O₂'s fitted energy.", "In our tests on oxides of divalent Mn or Ni, the gap in r²SCAN with a U was mostly too narrow, by up to 1.8 eV.", "r²SCAN+U can choose the wrong magnetic order, or give one to a crystal that really has none."], "caution": "Some of these results are doubtful; see the notes after them.", "structure": {"cell": {"a": 15.333, "b": 4.897, "c": 10.041, "beta": 93.13}, "sites": [["Mn", "4c", 0.25, 0.25, 0], ["Mn", "8f", 0.1543, 0.2196, 0.2697], ["Si", "4e", 0, 0.8058, 0.25], ["Si", "8f", 0.1424, 0.3026, 0.585], ["O", "8f", 0.0499, 0.3934, 0.6458], ["O", "8f", 0.0734, 0.0175, 0.8325], ["O", "8f", 0.1572, 0.0236, 0.1038], ["O", "8f", 0.159, 0.4104, 0.4358], ["O", "8f", 0.2161, 0.484, 0.6752]], "relaxed_in": "r²SCAN+U (U = 1.7 eV on Mn)", "before_relaxation": {"source": "a calculated one from the Materials Project", "space_group": "C2/c", "cell": {"a": 15.708, "b": 4.952, "c": 10.217, "beta": 91.56}, "sites": [["Mn", "4c", 0.25, 0.25, 0], ["Mn", "8f", 0.1536, 0.219, 0.2734], ["Si", "4e", 0, 0.8128, 0.25], ["Si", "8f", 0.1453, 0.3027, 0.5894], ["O", "8f", 0.0538, 0.3916, 0.6521], ["O", "8f", 0.0688, 0.0099, 0.8358], ["O", "8f", 0.1586, 0.0234, 0.1072], ["O", "8f", 0.1614, 0.4098, 0.4403], ["O", "8f", 0.2176, 0.486, 0.6751]]}}, "values": {"formation_energy_eV_per_atom": -2.591, "energy_above_hull_meV_per_atom": 71, "band_gap_eV": 1.73, "gap_is_direct": true, "least_direct_gap_eV": 1.73, "density_g_per_cm3": 3.61, "volume_Å3_per_atom": 11.76, "magnetic_order": "antiferromagnetic", "kind_of_order_is_decided_in_this_method": false, "net_moment_μB_per_formula_unit": 0.0, "dimensions_of_bonding": 3, "is_polar": false, "nearest_neighbours_Å": {"Si–O": 1.61, "Mn–O": 1.83}, "neighbours": {"Mn1": "6 O (2 at 2.12, 2 at 2.24 and 2 at 2.27 Å)", "Mn2": "5 O (4 at 1.83 to 2.00 and 1 at 2.26 Å) [MnO₅ square pyramid; 1 more O at 2.74 Å]", "Si1 and Si2": "4 O at 1.61 to 1.67 Å [SiO₄ tetrahedron, angles 101 to 116°]", "O1": "2 Si at 1.64 and 1.65 Å (121° apart)", "O2": "1 Si at 1.61 Å and 1 Mn at 1.83 Å (Si–O–Mn 129°)", "O3": "1 Si at 1.62 Å and 2 Mn at 1.93 and 2.12 Å", "O4": "1 Si at 1.62 Å and 2 Mn at 1.91 and 2.24 Å", "O5": "1 Si at 1.67 Å and 3 Mn (1 at 2.00, 1 at 2.26 and 1 at 2.27 Å)"}, "shortest_distances_of_other_pairs_Å": {"Si–Si": 2.86, "Mn–Si": 2.9, "Mn–Mn": 3.15}, "lowest_mixture_of_other_formulas": [{"formula": "Mn7SiO12", "space_group": "I4_1/acd", "share_of_atoms": 0.417, "formation_energy_eV_per_atom": -2.225}, {"formula": "SiO2", "space_group": "P3_221", "share_of_atoms": 0.375, "formation_energy_eV_per_atom": -3.12, "structure_is_from": "the Materials Project"}, {"formula": "MnSiO3", "space_group": "P-1", "share_of_atoms": 0.208, "formation_energy_eV_per_atom": -2.711, "structure_is_from": "the Materials Project"}], "energy_above_that_mixture_meV_per_atom": 71}, "notes_on_the_results": {"notes": ["Through its 6 O, Mn1 shares edges with 2 Mn and 2 Si, and corners with 4 Mn (Mn–O–Mn 102 to 127°) and 2 Si. Through its 5 O, Mn2 shares an edge with 1 Mn, and corners with 4 Mn (Mn–O–Mn 102 to 129°) and 5 Si. Through its 4 O, Si1 shares corners with 2 Mn and 2 Si (Si–O–Si 121°). Through its 4 O, Si2 shares an edge with 1 Mn, and corners with 5 Mn and 1 Si (Si–O–Si 121°).", "No other structure of this formula was found to lie lower.", "The magnetic order is undecided, since the lowest states are too close to rank with confidence.", "The gap depends on the order: in r²SCAN+U and on the same k-points, another state, with a net moment of 5.0 μB per formula unit, has a gap that is 0.06 eV narrower.", "Occupations of the d shells' natural orbitals, out of 1 for each spin, with U = 1.7 eV on Mn: Mn1, majority 1.00 × 2, 0.99 × 2, 0.98 and minority 0.09, 0.08, 0.03, 0.02 × 2; Mn2, majority 1.00 × 2, 0.99, 0.98, 0.44 and minority 0.25, 0.11, 0.09, 0.08, 0.07.", "The electrons with a U may settle in several states, and this is the lowest that a search found in this cell.", "The band gap is direct, at Γ. The valence bands are as high at the zone-boundary point k = (0, 0, 0.5), to within 0.01 eV. Here k is in the reciprocal axes of the conventional cell."]}, "run_times": {"relaxation_and_ground_state": ["The learned potential PET-OMat, first guess at the structure, which DFT may not use (32 atoms): 30 s on 4 vCPUs (AMD EPYC).", "r²SCAN+U single point, 33 runs (spin-polarised): from 7 s (32 atoms, 30 k-points, light settings) to 79 s (32 atoms, 108 k-points) on 16 vCPUs (AMD EPYC), summing to 11 min.", "r²SCAN+U search for the lowest filling of the orbitals, 2 runs (32 atoms, 9 k-points, spin-polarised, light settings): 37 to 80 s each on 4 vCPUs (AMD EPYC).", "r²SCAN+U relaxation, 5 runs (32 atoms, 30 k-points, spin-polarised): from 22 s to 58 s (both of those: 7 steps) on 16 vCPUs (AMD EPYC), summing to 3.2 min.", "r²SCAN+U single point with band energies, 2 runs (32 atoms, 108 k-points, spin-polarised): 85 s (bands at 30 k-points) and 1.8 min (bands at 104 k-points) on 16 vCPUs (AMD EPYC).", "Together these used 4.9 vCPU-hours."]}}